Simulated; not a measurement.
{"material": "BaRh2As2", "space_group": "I4/mmm (139)", "method": "Plane-wave PAW DFT in our DFT code, on a perfect, fully ordered crystal, which may really be disordered, or stable only at another pressure or temperature. The main method, r²SCAN, relaxed it at 0 K within its space group, and searched its primitive cell for a lower electronic or magnetic state. Its Fermi surface is in r²SCAN, PBEsol, LAK (the meta-GGA of Lebeda, Aschebrock and Kümmel), HSE06 and r²SCAN with spin–orbit coupling, all from that structure and any moments, with no further search. Spin–orbit coupling is left out unless it's named. The interpolated bands were cut into sheets at a row of energies, for a thermal mean at 295 K, and Chambers's formula was summed over the electrons' semiclassical orbits on them, without magnetic breakdown. Except in any section on phonons, the scattering isn't calculated. Every state is assumed to have either the same mean free path λ or the same relaxation time, whose size then cancels from the weak-field Hall coefficient.", "definitions": "The Hall tensor R is that of E = (R B) × J, and is negative for electrons. Its mean is a third of its trace. The Hall density is 1/|eR|, from that mean, and counts the carriers only for a single round pocket. ρλ is the resistivity times an equal path, and its mean is that of the mean conductivity. The Hall mobility is the size of the mean R over the mean resistivity, so in an anisotropic metal it mixes directions. It's left out where the anisotropy is extreme, or puts it above the mobility for every choice of axes. The ballistic conductance is per area of the named plane. x lies along a, y in the plane of a and b, and z at right angles to both.", "tests": "Our tests, as shares of a Hall tensor's largest component (or of 0.5e-10 m³/C, if that is more), for assumed scattering: in the main method, finer meshes and sheets moved about 4,000 metals' tensors at 0 K by a median 0.3%, about one in 100 by over 10%, and the worst by 56%. Our own sum over the triangles stands in for the orbits where the usual sheets failed, where ρλ differs over tenfold between directions, or where the tensors at 0 and 295 K lie very far apart. In PBEsol, VASP with BoltzTraP2 repeated 131 cells of up to 8 atoms within a median 2.5% for equal paths and 5% for equal times, though a tenth were over about 20% off, and the worst 73%. The finer settings moved the mean transverse magnetoresistance at 100 T nm by a median 0.3% of itself and up to 20%, where it's over 0.001%. HSE06's k-mesh is twice as coarse as the others', and neither it nor the phonons' meshes were tested.", "lab_check": "Our Hall coefficients missed their lab check, which was fixed beforehand for equal paths. In 15 nonmagnetic compounds at room temperature, two of them silicides and none an aluminide, the main method's differed from the measured ones by a median 59%, with one sign wrong, and 5 of 14 elements' signs were wrong too. For equal times the compounds' differed by 57%, with no sign wrong. With the phonons' own scattering they differed by 39%, with no sign wrong, in the 14 that gave a value. Most of the measurements are of films or were read off figures, and three doubtful ones were left out. Other studies of three of our worst misses, which we looked for only afterwards, differ from those used by up to tenfold and lie nearer to ours, so these figures may overstate our errors up to twofold.", "series": ["Crystals in I4/mmm with 2 As, 2 Rh and 1 X in the primitive cell: Hall coefficients", "Crystals in I4/mmm with 2 As, 1 Ba and 2 X in the primitive cell: Hall coefficients", "Crystals in I4/mmm with 1 Ba, 2 Rh and 2 X in the primitive cell: Hall coefficients"], "doubts": ["Some of these results are doubtful; see the notes after them."], "with_the_phonons'_scattering": "Its phonons weren't calculated, so its stability is unchecked too.", "Hall_coefficient_at_295_K_for_assumed_scattering_1e-10_m3_C": {"r²SCAN": {"equal_mean_free_paths": {"field along a": -0.67, "field along c": -0.847, "mean": -0.729}, "equal_relaxation_times": {"field along a": 0.042, "field along c": 0.541, "mean": 0.209}}, "PBEsol": {"equal_mean_free_paths": {"field along a": -0.654, "field along c": -0.776, "mean": -0.695}, "equal_relaxation_times": {"field along a": 0.015, "field along c": 0.507, "mean": 0.179}}, "LAK": {"equal_mean_free_paths": {"field along a": -0.929, "field along c": -0.777, "mean": -0.878}, "equal_relaxation_times": {"field along a": -0.065, "field along c": 0.412, "mean": 0.094}}, "HSE06": {"equal_mean_free_paths": {"field along a": 0.321, "field along c": 0.616, "mean": 0.419}, "equal_relaxation_times": {"field along a": 0.734, "field along c": -0.481, "mean": 0.329}}, "r²SCAN with spin–orbit coupling": {"equal_mean_free_paths": {"field along a": -0.451, "field along c": -0.884, "mean": -0.596}, "equal_relaxation_times": {"field along a": 0.224, "field along c": 0.167, "mean": 0.205}}}, "its_mean_for_equal_paths": {"sign": "The methods disagree on its sign.", "range_across_methods_1e-10_m3_C": 1.3, "as_percent_of_their_mean_size": 200.0, "equal_times_give_the_opposite_sign_in": ["r²SCAN", "PBEsol", "LAK", "r²SCAN with spin–orbit coupling"]}, "from_that_mean": {"HSE06": {"sign": "as of holes", "Hall_density_1e22_per_cm3": 14.9, "Hall_density_per_atom": 3.19, "Hall_mobility_for_each_nm_of_path_cm2_V_s": 0.253}}, "by_band_in_r²SCAN_for_equal_paths": {"about": "The bands near the Fermi level, upwards in energy, but for those with next to no part. Two that a screw axis sticks together on a face of the zone count as one.", "bands": [{"percent_of_the_conductivity": 65.7, "part_of_the_mean_Hall_coefficient_1e-10_m3_C": 0.351}, {"percent_of_the_conductivity": 34.3, "part_of_the_mean_Hall_coefficient_1e-10_m3_C": -1.08}]}, "magnetoresistance": {"about": "The rise of the resistivity in a field, in % and to no finer than 0.001, for equal paths. It depends only on the field times the path. A mean is over fields and currents along x, y and z. These values have no lab check. In PBEsol the program warned that the magnetoresistance hadn't converged for some directions of the field.", "transverse_mean": {"r²SCAN": {"100 T nm": 0.9, "1000 T nm": 31.0}, "PBEsol": {"100 T nm": 0.92, "1000 T nm": 31.0}, "LAK": {"100 T nm": 0.91, "1000 T nm": 32.0}, "HSE06": {"100 T nm": 0.55, "1000 T nm": 25.0}, "r²SCAN with spin–orbit coupling": {"100 T nm": 0.74, "1000 T nm": 30.0}}, "longitudinal_mean": {"r²SCAN": {"100 T nm": 0.36, "1000 T nm": 12.0}, "PBEsol": {"100 T nm": 0.37, "1000 T nm": 13.0}, "LAK": {"100 T nm": 0.37, "1000 T nm": 12.0}, "HSE06": {"100 T nm": 0.29, "1000 T nm": 12.0}, "r²SCAN with spin–orbit coupling": {"100 T nm": 0.31, "1000 T nm": 12.0}}, "in_r²SCAN_at_100_T_nm": {"field along x": {"current along x": 0.38, "current along y": 0.54, "current along z": 1.4}, "field along y": {"current along x": 0.54, "current along y": 0.38, "current along z": 1.4}, "field along z": {"current along x": 0.74, "current along y": 0.74, "current along z": 0.33}}}, "Fermi_surface": {"r²SCAN": {"rho_lambda_1e-16_ohm_m2": {"along a": 13.6, "along c": 17.3, "mean": 14.6}, "mean_speed_1e5_m_s": 4.99, "ballistic_conductance_1e15_S_m2": {"(001)": 0.432, "(100)": 0.511, "(110)": 0.539, "(101)": 0.516, "(111)": 0.54}}, "PBEsol": {"rho_lambda_1e-16_ohm_m2": {"along a": 13.8, "along c": 15.8, "mean": 14.4}, "mean_speed_1e5_m_s": 4.84, "ballistic_conductance_1e15_S_m2": {"(001)": 0.462, "(100)": 0.514, "(110)": 0.533, "(101)": 0.521, "(111)": 0.536}}, "LAK": {"rho_lambda_1e-16_ohm_m2": {"along a": 13.6, "along c": 17.5, "mean": 14.7}, "mean_speed_1e5_m_s": 5.03, "ballistic_conductance_1e15_S_m2": {"(001)": 0.427, "(100)": 0.513, "(110)": 0.539, "(101)": 0.517, "(111)": 0.539}}, "HSE06": {"rho_lambda_1e-16_ohm_m2": {"along a": 16.4, "along c": 16.8, "mean": 16.6}, "mean_speed_1e5_m_s": 6.51, "ballistic_conductance_1e15_S_m2": {"(001)": 0.42, "(100)": 0.438, "(110)": 0.448, "(101)": 0.448, "(111)": 0.454}}, "r²SCAN with spin–orbit coupling": {"rho_lambda_1e-16_ohm_m2": {"along a": 13.7, "along c": 17.6, "mean": 14.8}, "mean_speed_1e5_m_s": 4.84, "ballistic_conductance_1e15_S_m2": {"(001)": 0.425, "(100)": 0.509, "(110)": 0.536, "(101)": 0.511, "(111)": 0.535}}}, "at_0_K": {"Hall_coefficient_1e-10_m3_C": {"r²SCAN": {"equal_mean_free_paths": {"field along a": -0.701, "field along c": -0.677, "mean": -0.693}, "equal_relaxation_times": {"field along a": 0.006, "field along c": 0.533, "mean": 0.182}}}, "largest_change_of_a_component_with_finer_meshes_and_sheets_in_r²SCAN": {"equal_mean_free_paths": {"1e-10_m3_C": 0.0, "percent_of_the_largest_component": 0.1}, "equal_relaxation_times": {"1e-10_m3_C": 0.002, "percent_of_the_largest_component": 0.5}}}, "copper_calculated_likewise": {"Hall_coefficient_at_295_K_1e-10_m3_C": {"with_the_phonons'_scattering": {"r²SCAN": -0.399, "PBEsol": -0.389, "RPBE": -0.477}, "equal_mean_free_paths": {"r²SCAN": -0.357, "PBEsol": -0.358, "LAK": -0.35, "HSE06": -0.375}, "equal_relaxation_times": {"r²SCAN": -0.452, "PBEsol": -0.453, "LAK": -0.444, "HSE06": -0.472}}, "transverse_magnetoresistance_at_100_T_nm_percent": {"r²SCAN": 0.027, "PBEsol": 0.027, "LAK": 0.027, "HSE06": 0.028}}, "structure_in_r²SCAN": {"conventional_cell": {"lengths_A": [4.056, 4.056, 13.0154], "angles_deg": [90.0, 90.0, 90.0]}, "primitive_vectors_A": [[-2.028, 2.028, 6.5077], [2.028, -2.028, 6.5077], [2.028, 2.028, -6.5077]], "fractional_sites": [["Ba", 0.0, 0.0, 0.0], ["Rh", 0.75, 0.25, 0.5], ["Rh", 0.25, 0.75, 0.5], ["As", 0.3549, 0.3549, 0.0], ["As", 0.6451, 0.6451, 0.0]]}, "notes_on_the_results": {"doubts": ["In HSE06 the program warned of a possible lower state, with a gap or unpaired spins, though true metals can get that warning too. None was searched for.", "The mean Hall coefficient's sign depends on the scattering: r²SCAN's for equal paths is the opposite of that for equal times, and so may be wrong."]}, "run_times": ["r²SCAN relaxation of the crystal, with a search for lower electronic states, in our DFT code (5 atoms): 311 s on 32 vCPUs (AMD EPYC).", "r²SCAN Fermi sheets at 295 K, with their orbits in a magnetic field, in our DFT code (5 atoms): 563 s on 16 vCPUs (Intel Xeon).", "r²SCAN Fermi sheets at 0 K, with their orbits in a magnetic field, in our DFT code, 2 runs (5 atoms): 19 to 106 s each on 16 vCPUs (AMD EPYC 9755, AMD EPYC 9R45).", "PBEsol Fermi sheets at 295 K, with their orbits in a magnetic field, in our DFT code (5 atoms): 222 s on 16 vCPUs (Intel Xeon).", "LAK Fermi sheets at 295 K, with their orbits in a magnetic field, in our DFT code (5 atoms): 339 s on 16 vCPUs (AMD EPYC 9755).", "HSE06 Fermi sheets at 295 K, with their orbits in a magnetic field, in our DFT code (5 atoms): 177 s on 16 vCPUs (AMD EPYC).", "r²SCAN with spin–orbit coupling Fermi sheets at 295 K, with their orbits in a magnetic field, in our DFT code (5 atoms): 104 s on 16 vCPUs (AMD EPYC)."]}